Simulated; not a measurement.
{"formula": "RbCuHfTeS2", "space_group": "Cmcm", "property": "orbital make-up of the electronic states", "method": {"name": "r²SCAN+rVV10, with Löwdin's projections of the states", "program": "our DFT code", "known_error": "In our tests on 61 crystals, our DFT code and VASP agreed within 0.05 eV on a centre and 1 point on a share nine times in ten, but another choice of orbitals often changes a share by 10 to 60% of itself, and typically moves a centre by 0.1 eV, or by 0.3 for an early metal's d and 0.7 for a metal's p."}, "notes": ["Our DFT code projects the states on free atoms' orbitals, made orthogonal by Löwdin's method, and our own script averages over energy, so counts and shares are approximate.", "A shell's centre is the mean energy of the middle 80% of its filled states, over all its element's atoms, and its marks are the means around their 10% and 90% points. Its count includes its share of the bonds, so a formally empty shell has one too.", "Energies are from the valence-band top, and states are counted down to −12 eV, or −17 for Rb 4p, Hf 5d, Te 5s, Te 5p and S 3p. A shell may have gaps between its marks, so its centre is a mean and needn't be a level. Weight in a distant band can pull a mark far out, and the centre too.", "The shares of the highest filled and the lowest empty state are means over any states that are degenerate with them. Those within 0.3 eV can differ, since a flatter band nearby can outweigh that state.", "The rest of the states lies in shells that aren't named, such as most elements' outer s, or in no orbital, as between the atoms. Most metals' empty p shells aren't projected on, so their neighbours' counts and shares take in part of that weight.", "These states are calculated without spin–orbit coupling, which would split Hf 5d, Rb 4p and Te 5p, and could mix or swap the make-up of the band edges.", "The remaining notes are on the crystal's structure and ground state.", "r²SCAN+rVV10 puts Cu's and Ag's filled d levels too high, so such a compound's gap is typically 0.6 to 1.1 eV too narrow, and can close."], "values": {"filled_shells": {"Rb 4p": {"electrons_per_atom": 6.0, "centre_eV": -12.44, "lower_mark_eV": -12.8, "upper_mark_eV": -12.1}, "Cu 3d": {"electrons_per_atom": 9.7, "centre_eV": -3.34, "lower_mark_eV": -4.8, "upper_mark_eV": -1.9}, "Hf 5d": {"electrons_per_atom": 2.7, "centre_eV": null, "lower_mark_eV": null, "upper_mark_eV": -2.0}, "Te 5s": {"electrons_per_atom": 1.8, "centre_eV": -12.08, "lower_mark_eV": -12.7, "upper_mark_eV": -8.7}, "Te 5p": {"electrons_per_atom": 4.7, "centre_eV": -3.53, "lower_mark_eV": -5.7, "upper_mark_eV": -1.4}, "S 3p": {"electrons_per_atom": 4.8, "centre_eV": -4.31, "lower_mark_eV": -5.9, "upper_mark_eV": -2.2}}, "shares_within_0.3_eV_of_the_valence_band_top_percent": {"Te 5p": 66, "Cu 3d": 17, "S 3p": 8, "Hf 5d": 5, "the rest": 3}, "shares_within_0.3_eV_of_the_conduction_band_bottom_percent": {"Hf 5d": 74, "S 3p": 8, "Te 5p": 2, "Cu 3d": 1, "Te 5s": 1, "the rest": 14}, "shares_of_the_highest_filled_state_percent": {"Te 5p": 73, "Cu 3d": 16, "S 3p": 9, "the rest": 2}, "shares_of_the_lowest_empty_state_percent": {"Hf 5d": 73, "S 3p": 7, "Cu 3d": 1, "the rest": 19}}, "structure": {"cell": {"a": 3.811, "b": 15.81, "c": 10.32}, "sites": [["Rb", "4c", 0, 0.2224, 0.25], ["Cu", "4c", 0, 0.5241, 0.25], ["Hf", "4a", 0, 0, 0], ["Te", "4c", 0, 0.9142, 0.25], ["S", "8f", 0, 0.3988, 0.5643]], "relaxed_in": "r²SCAN+rVV10", "starting_structure": "a calculated one from the Open Quantum Materials Database"}, "ground_state": {"method": "r²SCAN+rVV10", "program": "our DFT code", "energy_above_hull_meV_per_atom": 45, "magnetic_order": "none"}, "notes_on_the_results": {"notes": ["Part of Hf 5d lies far down, among the s bands, which pull its lower mark down to −11.5 eV, and can pull its centre too, which comes out at −4.75 eV, so neither is given as a value.", "The highest energy at which Rb 4p holds most of the states is −12.09 eV, with no empty range between that and the next filled states.", "The remaining notes are on the crystal's structure and ground state.", "Spin–orbit coupling takes the ground state's density of states at the Fermi level from 0.00 to 0.03 per eV per atom."]}, "run_times": {"this_property": ["Our DFT code, r²SCAN+rVV10 single point with density of states (12 atoms, 400 k-points, 1,350-point k-mesh for the density of states): 64 s on 16 vCPUs (AMD EPYC)."]}}